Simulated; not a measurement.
{"film": "amorphous In–Ga oxide (In:Ga = 3:1)", "defect": "an oxygen vacancy", "method": "Plane-wave PAW DFT in VASP 6.6.1, with the potentials In_d, Ga_d_GW, Zn, O and H, at 450 eV, in a periodic amorphous cell of about 72 metal atoms, made self-consistent at the one k-point (¼, ¼, ¼). Each run begins with a rough one in PBEsol, which in a charged cell gives a BRMIX warning, as it starts from neutral atoms. Every run is a single point at a structure that r²SCAN relaxed in our DFT code, in a cell that a learned potential had quenched. A defect's structure is a minimum from a search about one site. It needn't be the lowest there, nor its charge the stable one. The cell has one defect for about 100 O, and a uniform background cancels any charge. Its O are matched to the perfect film's by the least movement, which also names any vacant site, and a distance from the defect is from the nearest of that site and its H. The O K edge is the absorption of X-rays by one O's 1s electron, in the dipole approximation, as the mean of three polarisations. The cell is made self-consistent, without spin, with a whole 1s electron or half of one taken from that O and from the cell, in the meta-GGA r²SCAN or LAK. With that density held, the empty levels are found at four special k-points. A line's energy is its level, plus the cost in total energy of the whole hole in the same functional, plus one constant for each method, which puts crystalline ZnO's highest peak at 537.6 eV, the median of seven published spectra, which span 1.1 eV. Lines are Gaussians, 1 eV wide at half height, and there are no vibrations or excitations of a second electron. Everything is for 528 to 548 eV. The edge is where the cross-section first reaches 0.25 Mb, the mean energy is weighted by it, and a peak is a maximum that stands out by 3% of the highest. An initial-state shift is the depth of r²SCAN's 1s level with no hole, less the mean in the perfect cell. For that, the levels of the half of the atoms that lie furthest from the defect are aligned with the perfect cell's. The O is the hydroxyl's, or at a vacancy the one within 4 Å whose level the vacancy changes most, up or down. It's compared with the O at the same site of the perfect film. A film's spectrum would be the mean over all its O. The initial-state shifts aren't corrected for the charged defect's periodic images or background. In, Ga and Zn count as bonded to O within 2.65, 2.35 and 2.5 Å, and to H within 2.45, 2.2 and 2.25, and H to O within 1.3.", "film's_making": "The film is modelled by 8 cubic, periodic and stoichiometric cells of 180 atoms, with no surface and no hydrogen of their own. A learned potential cooled each from a melt, at 10 K/ps from 1,900 to 700 K, at no pressure. r²SCAN relaxed the cells to zero pressure, though a cube keeps a shear stress of about 1 GPa, and aged them: it put a vacancy (neutral, and +2) or a proton at each O, or a hydride beside each metal atom, relaxed, undid that and relaxed again, and kept any form that was over 0.04 eV lower with no O–O or metal–metal bond. A wider search can still find lower ones. A sputtered or ALD film isn't made so, and its structure may differ.", "known_errors": "At three sites in r²SCAN with a whole hole, a 3×3×3 mesh in place of the four k-points changed the cross-section by 1% on average, and moved the edge and peaks by at most 0.1 eV, though a faint peak can come or go. No larger cell was tried, and no second code has repeated a spectrum.", "lab_check": "Six measured peaks of crystalline β-Ga₂O₃, In₂O₃ and Mg(OH)₂ were compared with our nearest ones. On the scale that we had fixed beforehand, from the highest peaks of ZnO and MgO, r²SCAN's with a whole hole were 1.0 eV off on average, or 30% of the peaks' spacing, which misses our bar of 15%. That matched different peaks of MgO, so after seeing the spectra we set the scale here on ZnO alone. On it the miss is 0.5 eV (15%) with a whole hole in either functional, which is no fresh test. Half a hole does as well on the oxides, but gives no separate first peak in the hydroxide. The heights weren't checked, and we found no measured spectrum of a film like these or of a defect.", "series": "O K edges: oxygen vacancies in amorphous In–Ga oxide (In:Ga = 3:1)", "cell": {"name": "cell 6, site 129", "atoms_with_no_defect": "In54 Ga18 O108", "side_Å": 13.28, "film's_density_g/cm³": 6.51}, "charge": "+2", "metals_about_the_vacant_site_in_the_perfect_film": "In3Ga", "atoms_within_4_Å_of_the_defect_or_described_below,_by_their_numbers_in_this_cell,_xyz_in_Å": "the vacant site: 0.00 0.00 0.00; In 37: 1.27 -0.57 1.26; O 162: 0.12 -1.94 -0.12; In 38: -1.58 1.48 0.52; O 87: 2.20 -0.21 -0.53; O 80: -1.10 0.01 2.13; Ga 66: -1.67 -1.72 -0.22; O 153: -2.34 -0.05 -0.62; In 42: 1.45 1.54 -1.43; O 92: 0.05 2.57 -0.05; O 102: 1.21 1.34 2.27; O 73: 0.88 -0.72 -3.07; In 26: 1.66 -2.24 -1.76; O 94: -0.22 1.96 -2.81; O 173: 1.28 -2.17 2.52; Ga 61: -0.25 0.95 3.50; O 147: -2.50 -2.53 1.19; O 144: -2.51 2.65 -1.40; In 31: -2.26 1.23 -3.01; O 137: -2.51 -2.59 -1.66; O 112: 2.60 3.02 -0.29", "O": "atom 80", "is": "the most changed O within 4 Å", "neighbours_(and_how_many_O_each_metal_has)": "Ga at 1.86 Å (4 O), In at 2.23 Å (5 O), In at 2.26 Å (6 O), In at 2.59 Å (6 O)", "from_the_defect_Å": 2.4, "in_the_perfect_film": "Ga at 1.81 Å (4 O), In at 2.09 Å (6 O), In at 2.13 Å (5 O)", "moved_from_there_Å": 0.48, "initial-state_shift_in_r²SCAN_eV": 0.87, "of_which_the_change_from_the_perfect_film_eV": 1.08, "absorption_in_the_perfect_film": {"cross-section_in_Mb_at_every_0.5_eV_from_528_eV": {"r²SCAN, whole hole": "0.00 0.00 0.00 0.00 0.00 0.01 0.04 0.09 0.18 0.35 0.66 1.11 1.30 0.92 0.59 0.65 0.77 0.72 0.66 0.62 0.53 0.56 0.73 0.80 0.72 0.58 0.47 0.48 0.51 0.48 0.41 0.34 0.31 0.31 0.33 0.35 0.38 0.44 0.48 0.47 0.40", "r²SCAN, half a hole": "0.00 0.00 0.00 0.00 0.01 0.03 0.07 0.12 0.20 0.31 0.48 0.86 1.18 1.04 0.83 0.83 0.86 0.87 0.88 0.73 0.59 0.64 0.81 0.98 0.93 0.72 0.59 0.60 0.64 0.63 0.52 0.43 0.40 0.39 0.39 0.41 0.45 0.50 0.54 0.50 0.44", "LAK, whole hole": "0.00 0.00 0.00 0.00 0.00 0.02 0.04 0.09 0.19 0.36 0.68 1.12 1.25 0.88 0.59 0.66 0.74 0.66 0.62 0.60 0.52 0.55 0.69 0.74 0.68 0.56 0.46 0.46 0.50 0.47 0.41 0.34 0.31 0.31 0.32 0.35 0.39 0.44 0.47 0.45 0.38"}, "peaks_in_eV_(and_Mb)": {"r²SCAN, whole hole": "533.9 (1.32), 536.1 (0.77), 539.4 (0.80), 542.0 (0.51), 547.1 (0.49)", "r²SCAN, half a hole": "534.1 (1.18), 536.8 (0.88), 539.6 (0.99), 542.2 (0.64), 547.0 (0.54)", "LAK, whole hole": "533.8 (1.27), 535.9 (0.74), 539.4 (0.74), 542.0 (0.50), 547.0 (0.47)"}, "edge_eV": {"r²SCAN, whole hole": 532.24, "r²SCAN, half a hole": 532.26, "LAK, whole hole": 532.21}, "mean_energy_eV": {"r²SCAN, whole hole": 538.82, "r²SCAN, half a hole": 539.09, "LAK, whole hole": 538.8}}, "absorption_with_the_defect": {"cross-section_in_Mb_at_every_0.5_eV_from_528_eV": {"r²SCAN, whole hole": "0.00 0.00 0.00 0.00 0.00 0.01 0.05 0.13 0.36 0.85 1.28 1.31 1.14 0.85 0.58 0.49 0.55 0.63 0.63 0.60 0.61 0.66 0.73 0.69 0.57 0.45 0.35 0.32 0.35 0.36 0.32 0.27 0.26 0.29 0.32 0.35 0.38 0.38 0.40 0.40 0.38", "r²SCAN, half a hole": "0.00 0.00 0.00 0.00 0.01 0.04 0.09 0.18 0.37 0.72 1.07 1.34 1.45 1.14 0.75 0.62 0.68 0.76 0.75 0.74 0.75 0.82 0.90 0.91 0.77 0.55 0.43 0.42 0.44 0.41 0.35 0.32 0.34 0.35 0.38 0.41 0.42 0.44 0.45 0.43 0.40", "LAK, whole hole": "0.00 0.00 0.00 0.00 0.00 0.02 0.06 0.15 0.42 0.91 1.25 1.21 1.06 0.81 0.57 0.49 0.53 0.60 0.59 0.57 0.59 0.65 0.73 0.67 0.54 0.43 0.34 0.31 0.33 0.35 0.32 0.28 0.26 0.29 0.32 0.35 0.37 0.38 0.39 0.39 0.37"}, "peaks_in_eV_(and_Mb)": {"r²SCAN, whole hole": "533.2 (1.33), 539.1 (0.73), 542.4 (0.36)", "r²SCAN, half a hole": "533.9 (1.46), 539.3 (0.92), 546.9 (0.45)", "LAK, whole hole": "533.1 (1.26), 539.1 (0.73), 542.4 (0.35)"}, "edge_eV": {"r²SCAN, whole hole": 531.81, "r²SCAN, half a hole": 531.73, "LAK, whole hole": 531.75}, "mean_energy_eV": {"r²SCAN, whole hole": 538.16, "r²SCAN, half a hole": 538.29, "LAK, whole hole": 538.14}}, "change_from_the_perfect_film_eV": {"edge": {"r²SCAN, whole hole": -0.42, "r²SCAN, half a hole": -0.53, "LAK, whole hole": -0.46}, "mean energy": {"r²SCAN, whole hole": -0.66, "r²SCAN, half a hole": -0.81, "LAK, whole hole": -0.67}}, "run_times": ["r²SCAN ground state, with core levels and field gradients, in VASP, 2 runs (179 to 180 atoms): 752 to 853 s each on 16 vCPUs (AMD EPYC, Intel Xeon).", "r²SCAN single point with a core hole, and its absorption at that density, in VASP, 2 runs (179 to 180 atoms): 2,600 to 3,504 s each on 16 vCPUs (AMD EPYC).", "r²SCAN single point with half a core hole, and its absorption at that density, in VASP, 2 runs (179 to 180 atoms): 2,080 to 2,557 s each on 16 vCPUs (AMD EPYC).", "LAK single point with a core hole, and its absorption at that density, in VASP, 2 runs (179 to 180 atoms): 3,334 to 3,688 s each on 16 vCPUs (AMD EPYC, Intel Xeon).", "LAK ground state, with core levels and field gradients, in VASP, 2 runs (179 to 180 atoms): 693 to 806 s each on 16 vCPUs (AMD EPYC)."]}